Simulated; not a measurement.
{"formula": "KMnTe2", "space_group": "I-4m2", "property": "relaxed structure and formation energy", "method": {"name": "r²SCAN+rVV10", "program": "dft", "known_error": "On compounds with a large volume per atom in our tests, it missed measured formation enthalpies by 0.06 eV per atom and volumes by 1.7% on average. Its competing phases and elements may have used one too. Put on one zero, their energies agreed within 0.13 meV per atom in nine of ten, but about one magnetic run in fifty ended in another state."}, "notes": ["A learned potential took the relaxation's first steps, and DFT finished it. No distortion of lower symmetry was looked for, except any that an order of spins or orbitals brings, so the crystal may be unstable against one.", "The values with spin–orbit coupling rest on a further run, with no atom moved and the spins started along c. All the others leave it out.", "The hull is built from a list of measured and predicted phases of these elements, in the same method. Most of those were relaxed by a learned potential and then loosely by DFT, which in a few left the potential's cell as it was.", "In our tests the cohesive energies of 22 transition metals missed by 0.4 eV per atom on average, and a compound carries its elements' errors in proportion.", "The states at the Fermi level are averaged over about 0.1 eV.", "The formation energy is relative to bcc K, antiferromagnetic δ-Mn (lower in r²SCAN+rVV10 than its usual form) and trigonal Te.", "Our list of phases has no other structure of this formula, so none was compared.", "r²SCAN+rVV10 can give a metal moments that are too large, or that the real one lacks, and can choose the wrong order."], "caution": "Some of these results are doubtful; see the notes after them.", "structure": {"cell": {"a": 4.232, "c": 14.614}, "sites": [["K", "2a", 0, 0, 0], ["Mn", "2c", 0, 0.5, 0.25], ["Te", "4e", 0, 0, 0.359]], "relaxed_in": "r²SCAN+rVV10", "before_relaxation": {"source": "a calculated one from the Materials Project", "space_group": "I-4m2", "cell": {"a": 4.342, "c": 14.29}, "sites": [["K", "2a", 0, 0, 0], ["Mn", "2c", 0, 0.5, 0.25], ["Te", "4e", 0, 0, 0.3554]]}}, "values": {"formation_energy_eV_per_atom": -0.72, "energy_above_hull_meV_per_atom": 125, "cohesive_energy_eV_per_atom": 3.07, "band_gap_eV": 0.0, "states_at_fermi_level_per_eV_per_atom": 0.37, "unenhanced_sommerfeld_coefficient_mJ_per_K2_per_mol_of_atoms": 0.88, "density_g_per_cm3": 4.43, "volume_Å3_per_atom": 32.72, "magnetic_order": "ferromagnetic", "kind_of_order_is_decided_in_this_method": true, "net_moment_μB_per_formula_unit": 4.0, "formation_energy_with_spin_orbit_eV_per_atom": -0.719, "band_gap_with_spin_orbit_eV": 0.0, "states_at_fermi_level_with_spin_orbit_per_eV_per_atom": 0.38, "dimensions_of_bonding": 3, "is_polar": false, "nearest_neighbours_Å": {"Mn–Te": 2.65, "K–Te": 3.63}, "neighbours": {"K": "8 Te at 3.63 Å [KTe₈ cube]", "Mn": "4 Te at 2.65 Å [MnTe₄ tetrahedron]", "Te": "2 Mn at 2.65 Å (106° apart) and 4 K at 3.63 Å"}, "lowest_mixture_of_other_formulas": [{"formula": "K2Mn3Te4", "space_group": "Ibam", "share_of_atoms": 0.75, "formation_energy_eV_per_atom": -0.887, "structure_is_by_analogy": true}, {"formula": "K2Te5", "space_group": "C2/m", "share_of_atoms": 0.146, "formation_energy_eV_per_atom": -0.619, "structure_is_by_analogy": true}, {"formula": "K2Te3", "space_group": "Pnma", "share_of_atoms": 0.104, "formation_energy_eV_per_atom": -0.858, "structure_is_from": "the Materials Project"}], "energy_above_that_mixture_meV_per_atom": 125}, "notes_on_the_results": {"notes": ["Through its 4 Te, Mn shares corners with 4 Mn (Mn–Te–Mn 106°). That count leaves out K.", "The relaxed crystal is itself among the listed phases, one from the Materials Project, and the Materials Project or the COD lists a sample in its space group.", "The Mn ions lie on a symmetry axis and, by a rough count from the net moment, may have their d level partly filled, and no run started from a Jahn–Teller distortion that alternates from ion to ion. So r²SCAN+rVV10 could have missed a gap that needs such a distortion, or an order of the orbitals or charges."]}, "run_times": {"relaxation_and_ground_state": ["r²SCAN+rVV10 single point, 6 runs (spin-polarised): from 12 s (4 atoms, 64 k-points) to 28 s (4 atoms, 576 k-points, light settings) on 4 vCPUs, summing to 1.9 min.", "r²SCAN+rVV10 single point, 5 runs (spin-polarised): from 9 s (8 atoms, 200 k-points, light settings) to 53 s (16 atoms, 512 k-points) on 16 vCPUs (AMD EPYC), summing to 1.7 min.", "r²SCAN+rVV10 relaxation, 9 runs (spin-polarised): from 12 s (8 atoms, 243 k-points, 2 steps) to 47 s (16 atoms, 98 k-points, 7 steps) on 16 vCPUs (AMD EPYC), summing to 3.7 min.", "r²SCAN+rVV10 single point with band energies, 3 runs (4 atoms, 2,048 k-points, spin-polarised): from 19 s (bands at 18 k-points) to 24 s (bands at 172 k-points) on 16 vCPUs (AMD EPYC), summing to 62 s.", "r²SCAN+rVV10 single point with density of states (4 atoms, 1,125 k-points, spin-polarised): 16 s on 16 vCPUs (AMD EPYC).", "r²SCAN+rVV10+SOC single point with density of states (4 atoms, 1,125 k-points): 83 s on 16 vCPUs (AMD EPYC).", "Together these used 2.3 vCPU-hours."]}}